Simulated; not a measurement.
{"formula": "Ca2MgZn2", "space_group": "Cmmm", "property": "relaxed structure and formation energy", "method": {"name": "r²SCAN", "program": "dft", "known_error": "On alloys and other crystals with few anions or none in our tests, it missed measured formation enthalpies by 0.05 eV per atom and volumes by 1.5% on average. Its competing phases and elements may have used any of our builds. Put on one zero, their energies agreed within 0.13 meV per atom in nine of ten, but about one magnetic run in fifty ended in another state."}, "notes": ["A learned potential took the relaxation's first steps, and DFT finished it. No distortion of lower symmetry was looked for, except any that an order of spins or orbitals brings, so the crystal may be unstable against one.", "The hull is built from a list of measured and predicted phases of these elements, in the same method. Most of those were relaxed by a learned potential and then loosely by DFT, which in a few left the potential's cell as it was.", "The states at the Fermi level are averaged over about 0.1 eV.", "The formation energy is relative to fcc Ca, hcp Mg and hcp Zn."], "structure": {"cell": {"a": 4.302, "b": 14.743, "c": 4.016}, "sites": [["Ca", "4i", 0, 0.1318, 0], ["Mg", "2c", 0.5, 0, 0.5], ["Zn", "4j", 0, 0.2987, 0.5]], "relaxed_in": "r²SCAN", "before_relaxation": {"source": "a calculated one from the Alexandria database", "space_group": "Cmmm", "cell": {"a": 4.443, "b": 14.793, "c": 3.909}, "sites": [["Ca", "4i", 0, 0.1305, 0], ["Mg", "2c", 0.5, 0, 0.5], ["Zn", "4j", 0, 0.2992, 0.5]]}}, "values": {"formation_energy_eV_per_atom": -0.213, "energy_above_hull_meV_per_atom": 22, "cohesive_energy_eV_per_atom": 1.98, "band_gap_eV": 0.0, "states_at_fermi_level_per_eV_per_atom": 0.6, "unenhanced_sommerfeld_coefficient_mJ_per_K2_per_mol_of_atoms": 1.42, "density_g_per_cm3": 3.07, "volume_Å3_per_atom": 25.47, "magnetic_order": "none", "dimensions_of_bonding": 3, "is_polar": false, "nearest_neighbours_Å": {"Zn–Zn": 2.59, "Mg–Zn": 2.97, "Ca–Zn": 3.12}, "neighbours": {"Ca": "6 Zn (4 at 3.12 and 2 at 3.18 Å), 4 Mg at 3.53 Å and 1 Ca at 3.89 Å", "Mg": "2 Zn at 2.97 Å (180° apart) and 8 Ca at 3.53 Å", "Zn": "2 Zn at 2.59 Å (113° apart), 1 Mg at 2.97 Å and 6 Ca (4 at 3.12 and 2 at 3.18 Å)"}, "lowest_mixture_of_other_formulas": [{"formula": "CaZn", "space_group": "Pnma", "share_of_atoms": 0.4, "formation_energy_eV_per_atom": -0.252, "structure_is_by_analogy": true}, {"formula": "CaMg2", "space_group": "P6_3/mmc", "share_of_atoms": 0.3, "formation_energy_eV_per_atom": -0.131, "structure_is_from": "the Materials Project"}, {"formula": "CaZn2", "space_group": "Imma", "share_of_atoms": 0.3, "formation_energy_eV_per_atom": -0.318, "structure_is_from": "the Materials Project"}], "energy_above_that_mixture_meV_per_atom": 22}, "notes_on_the_results": {"notes": ["Another structure of this formula, one from Alexandria in space group Immm, lies 10 meV per atom below the crystal. That structure has a formation energy of −0.223 eV per atom and 25.0 Å³ per atom, and is listed with 5 atoms in its primitive cell. On its own mesh of k-points, that structure's gap is zero in r²SCAN.", "No lower state came from starting with parallel or opposed spins."]}, "run_times": {"relaxation_and_ground_state": ["The learned potential PET-MAD, first guess at the structure, which DFT may not use (5 atoms): 10 s on 4 vCPUs (Intel Xeon).", "r²SCAN single point, 11 runs: from 8 s (5 atoms, 280 k-points, light settings) to 22 s (5 atoms, 280 k-points, spin-polarised, light settings) on 4 vCPUs (AMD EPYC), summing to 2.6 min.", "r²SCAN single point, 2 runs (10 atoms, 144 k-points, spin-polarised, light settings): 7 to 10 s each on 16 vCPUs (AMD EPYC).", "r²SCAN relaxation (5 atoms, 320 k-points, 7 steps): 26 s on 4 vCPUs (AMD EPYC).", "r²SCAN relaxation (5 atoms, 672 k-points, 7 steps): 11 s on 16 vCPUs (AMD EPYC).", "r²SCAN single point with band energies (5 atoms, 336 k-points, bands at 310 k-points): 19 s on 4 vCPUs (AMD EPYC).", "Together these used 22 vCPU-minutes."]}}